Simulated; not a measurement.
{"formula": "Ti6PdZn", "space_group": "Pm-3", "property": "relaxed structure and formation energy", "method": {"name": "r²SCAN", "program": "dft", "known_error": "On alloys and other crystals with few anions or none in our tests, it missed measured formation enthalpies by 0.05 eV per atom and volumes by 1.5% on average. Its competing phases and elements may have used any of our builds. Put on one zero, their energies agreed within 0.13 meV per atom in nine of ten, but about one magnetic run in fifty ended in another state."}, "notes": ["A learned potential took the relaxation's first steps, and DFT finished it. No distortion of lower symmetry was looked for, except any that an order of spins or orbitals brings, so the crystal may be unstable against one.", "The hull is built from a list of measured and predicted phases of these elements, in the same method. Most of those were relaxed by a learned potential and then loosely by DFT, which in a few left the potential's cell as it was.", "In our tests the cohesive energies of 22 transition metals missed by 0.4 eV per atom on average, and a compound carries its elements' errors in proportion.", "The states at the Fermi level are averaged over about 0.1 eV.", "The formation energy is relative to ω-Ti (lower in r²SCAN than its usual form), fcc Pd (ferromagnetic in r²SCAN, unlike the real metal; the moments lower that metal by about 10 meV per Pd atom) and hcp Zn.", "Our list of phases has no other structure of this formula, so none was compared."], "caution": "Some of these results are doubtful; see the notes after them.", "structure": {"cell": {"a": 5.05}, "sites": [["Ti", "6f", 0.2526, 0, 0.5], ["Pd", "1a", 0, 0, 0], ["Zn", "1b", 0.5, 0.5, 0.5]], "relaxed_in": "r²SCAN", "before_relaxation": {"source": "a calculated one from the Open Quantum Materials Database", "space_group": "Pm-3", "cell": {"a": 5.038}, "sites": [["Ti", "6f", 0.2496, 0, 0.5], ["Pd", "1a", 0, 0, 0], ["Zn", "1b", 0.5, 0.5, 0.5]]}}, "values": {"formation_energy_eV_per_atom": -0.232, "energy_above_hull_meV_per_atom": 10, "cohesive_energy_eV_per_atom": 4.44, "band_gap_eV": 0.0, "states_at_fermi_level_per_eV_per_atom": 1.0, "unenhanced_sommerfeld_coefficient_mJ_per_K2_per_mol_of_atoms": 2.35, "density_g_per_cm3": 5.92, "volume_Å3_per_atom": 16.1, "magnetic_order": "antiferromagnetic", "kind_of_order_is_decided_in_this_method": true, "net_moment_μB_per_formula_unit": 0.0, "dimensions_of_bonding": 3, "is_polar": false, "nearest_neighbours_Å": {"Ti–Ti": 2.5, "Ti–Zn": 2.82, "Ti–Pd": 2.83}, "neighbours": {"Ti": "10 Ti (1 at 2.50, 1 at 2.55 and 8 at 3.09 Å), 2 Zn at 2.82 Å and 2 Pd at 2.83 Å", "Pd": "12 Ti at 2.83 Å [icosahedron]", "Zn": "12 Ti at 2.82 Å [icosahedron]"}, "lowest_mixture_of_other_formulas": [{"formula": "Ti4PdZn", "space_group": "P4/mmm", "share_of_atoms": 0.75, "formation_energy_eV_per_atom": -0.323, "structure_is_from": "OQMD"}, {"formula": "Ti", "share_of_atoms": 0.25}], "energy_above_that_mixture_meV_per_atom": 10}, "notes_on_the_results": {"notes": ["The relaxed crystal is itself among the listed phases, one from OQMD.", "DFT often gives a metal weak moments that the real one lacks, so this one's may not be real.", "In its magnetic order, a distortion strains the crystal by up to 0.3% and shifts atoms by up to 0.02 Å, which is averaged out in the structure that is given."]}, "run_times": {"relaxation_and_ground_state": ["The learned potential PET-MAD, first guess at the structure, which DFT may not use (8 atoms): 19 s on 4 vCPUs (AMD EPYC).", "r²SCAN single point, 4 runs (8 atoms): from 4 s (5×5×5 k-mesh, spin-polarised) to 77 s (686 k-points, spin-polarised) on 4 vCPUs (AMD EPYC), summing to 1.7 min.", "r²SCAN single point, 4 runs (16 atoms, spin-polarised, light settings): from 17 s (6×6×6 k-mesh) to 33 s (216 k-points) on 16 vCPUs (AMD EPYC), summing to 99 s.", "r²SCAN relaxation (8 atoms, 432 k-points, spin-polarised, 5 steps): 25 s on 16 vCPUs (AMD EPYC).", "r²SCAN relaxation, 2 runs (5 steps): 11 s (8 atoms, 432 k-points) and 37 s (16 atoms, 6×6×6 k-mesh, spin-polarised) on 4 vCPUs (AMD EPYC).", "r²SCAN single point, 3 runs (spin-polarised, light settings): from 16 s (16 atoms, 6×6×6 k-mesh) to 4.5 min (16 atoms, 216 k-points) on 16 vCPUs, summing to 5.6 min.", "r²SCAN single point, 2 runs (8 atoms, 432 k-points, spin-polarised, light settings): 2.7 to 4.1 min each on 4 vCPUs (AMD EPYC).", "r²SCAN single point, 2 runs (8 atoms): 12 s (686 k-points) and 71 s (432 k-points, spin-polarised, light settings) on 4 vCPUs (AMD EPYC).", "r²SCAN single point, 5 runs (spin-polarised): from 15 s (16 atoms, 6×6×6 k-mesh, light settings) to 47 s (16 atoms, 392 k-points) on 16 vCPUs (AMD EPYC), summing to 2.2 min.", "r²SCAN relaxation, 4 runs (spin-polarised): from 30 s (8 atoms, 432 k-points, 2 steps) to 69 s (16 atoms, 144 k-points, 6 steps) on 16 vCPUs (AMD EPYC), summing to 3.1 min.", "r²SCAN single point with band energies (16 atoms, 7×7×7 k-mesh, bands at 145 k-points, spin-polarised): 31 s on 16 vCPUs (AMD EPYC).", "Together these used 4.3 vCPU-hours."]}}